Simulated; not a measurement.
{"formula": "Ni5Cr(PO4)6", "space_group": "R3", "property": "band gap", "method": {"name": "HSE06, without phonons or spin–orbit coupling", "program": "dft", "known_error": "In our tests on 44 magnetic insulators of 3d metals, HSE06 missed the measured gap, mostly an edge of absorption, by 0.7 eV on average, and was usually too wide."}, "notes": ["Whether the gap is direct is judged in the zone of the magnetic cell, which is twice as large as the crystal's primitive cell and folds its bands.", "HSE06 can hold up moments and open a false gap in a compound that is really a metal, as many with one d electron or a mixed valence are.", "The remaining notes are on the crystal's structure and ground state.", "r²SCAN+U can choose the wrong magnetic order, or give one to a crystal that really has none."], "structure": {"cell": {"a": 8.473, "c": 20.234}, "sites": [["Ni", "3a", 0, 0, 0], ["Ni", "3a", 0, 0, 0.1401], ["Ni", "3a", 0, 0, 0.2799], ["Ni", "3a", 0, 0, 0.5042], ["Ni", "3a", 0, 0, 0.6425], ["Cr", "3a", 0, 0, 0.7841], ["P", "9b", 0.0032, 0.295, 0.8919], ["P", "9b", 0.0352, 0.6675, 0.0605], ["O", "9b", 0.0062, 0.8061, 0.4542], ["O", "9b", -0.0052, 0.8236, 0.0679], ["O", "9b", 0.0548, 0.2192, 0.9515], ["O", "9b", 0.0442, 0.2005, 0.5726], ["O", "9b", 0.1373, 0.676, 0.9972], ["O", "9b", 0.1515, 0.4754, 0.4961], ["O", "9b", 0.1563, 0.4885, 0.8775], ["O", "9b", 0.1768, 0.6876, 0.3859]], "relaxed_in": "r²SCAN+U (U = 2.4 eV on Ni and 1 eV on Cr)", "starting_structure": "a calculated one from the Materials Project"}, "values": {"band_gap_eV": 0.63, "gap_type": "direct", "least_direct_gap_eV": 0.63, "sizes_of_the_largest_moments_within_atomic_spheres_μB": {"Ni": 1.84, "Cr": 1.48, "O": 0.32}}, "ground_state": {"method": "r²SCAN+U", "program": "dft", "energy_above_hull_meV_per_atom": 131, "band_gap_eV": 0.26, "magnetic_order": "antiferromagnetic"}, "run_times": {"this_property": ["HSE06 single point with band energies, 3 runs (72 atoms, 4 k-points, spin-polarised): from 4.0 min (bands at 4 k-points) to 15 min (bands at 14 k-points) on 32 vCPUs (Intel Xeon), summing to 24 min.", "PBEsol+U single point, 4 runs (72 atoms, 4 k-points, spin-polarised): 29 to 54 s each on 4 vCPUs (Intel Xeon), summing to 3.0 min.", "PBEsol+U search for the lowest filling of the orbitals (72 atoms, 4 k-points, spin-polarised, light settings): 5.3 min on 16 vCPUs (Intel Xeon).", "Together these used 15 vCPU-hours."]}}